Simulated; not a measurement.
{"formula": "YCo4Ge6", "space_group": "I-42m", "property": "optical response and colour of a metal", "method": {"name": "r²SCAN", "program": "dft", "known_error": "In our tests on 21 metals, its reflectance near 633 nm missed the measured one by 4 percentage points in the median, but by 19 to 28 in copper, TiN and AuAl₂, and in an earlier test by 38 in VN."}, "notes": ["The spectrum is that of independent particles, without local fields or spin–orbit coupling. The free electrons' damping isn't calculated, but taken as 0.1 eV. The transitions between bands are smeared by 0.1 eV, and their lifetimes, which would smooth peaks and dips, are left out.", "A reflectance is a flat surface's at normal incidence, and the colour is that of its mirror reflection in daylight. They and ε are means over polarisations. The film is free-standing and has that mean ε, and the sunlight is AM1.5G. The sphere is far smaller than the wavelength, and a value for a range is a mean over photon energy.", "The lowest plasmon is taken as the first energy at which ε₁ rises through zero with an ε₂ under 2, or under 5 if that zero is sharp. The strongest peak of energy loss can lie far higher. Over 8 eV ε₁ often grazes zero, so the plasmon can be many eV wide, and another zero could have counted. Its energy hasn't been tested against measurement.", "The remaining notes are on the crystal's structure and ground state.", "r²SCAN puts the magnetic metals Cr, Fe and Co too low in energy beside many of their compounds, so one that has been made can seem unstable, most of all where that element is among its competing phases."], "structure": {"cell": {"a": 6.238, "c": 8.497}, "sites": [["Y", "2a", 0, 0, 0], ["Co", "8i", 0.1747, 0.1747, 0.4142], ["Ge", "4c", 0, 0.5, 0], ["Ge", "8i", 0.1777, 0.1777, 0.6959]], "relaxed_in": "r²SCAN", "starting_structure": "a calculated one from the Alexandria database"}, "values": {"unscreened_plasma_energy_of_free_electrons_eV": 2.75, "least_unscreened_plasma_energy_over_polarisations_eV": 1.68, "polarisation_of_plasmon_and_onset": "across c", "lowest_plasmon_eV": 18.33, "interband_onset_eV": null, "reflectance_percent": {"450 nm": 49, "550 nm": 52, "633 nm": 50, "650 nm": 50}, "permittivity_at_633_nm": {"ε1": 19, "ε2": 21}, "interband_ε2": {"0.5 eV": 32, "0.75 eV": 19, "1 eV": 8.4, "1.25 eV": 7.4, "1.5 eV": 13, "2 eV": 22, "3 eV": 19, "5 eV": 14}, "colour_CIELAB": {"L*": 77, "a*": -1, "b*": 2, "C*": 2}, "sunlight_absorbed_by_an_opaque_piece_percent": 52, "daylight_through_a_10_nm_film_percent": 18, "width_of_hyperbolic_range_eV": 0.0, "absorption_of_a_small_sphere_in_water_um2_per_um3": {"400 to 700 nm": 8.9, "700 to 1350 nm": 3.6}, "mean_interband_ε2_from_800_to_2500_nm": 14}, "ground_state": {"method": "r²SCAN", "program": "dft", "energy_above_hull_meV_per_atom": 18, "magnetic_order": "none"}, "notes_on_the_results": {"notes": ["The free electrons' plasma energy is 2.75 eV (3.1 across c and 1.7 along c). The plasmon is given for light polarised across c, where the crystal conducts best. That polarisation's ε₁ first rises through zero at 0.94 eV, but with an ε₂ of 11 that is too damped to count as a plasmon. The lowest zero that is sharp, or has little loss, is the plasmon at 18.33 eV.", "Up to 8 eV, the mean ε₂ of the transitions between bands has a local peak of 24 at 2.2 eV. For light polarised across c, the ε₂ of the transitions between bands is already over 1 at 0.3 eV, the lowest energy that is looked at, so no onset is given. A clear window, in which it stays under 1 just above the plasmon, is looked for only where the plasmon lies under 5 eV.", "At 633 nm, depending on the polarisation, it reflects 51% across c and 48% along c, a contrast of 3 points.", "Between 0.5 and 5 eV, a small sphere of it in water absorbs with its most prominent peak at 0.96 eV, where its cross-section for each volume is 7.1 μm² per μm³ and ε is 1.1 + 10i for the polarisation that absorbs most. By 5 eV that cross-section has risen further, to 37. The sphere's plasmon needs ε₁ near −3.5 and a small ε₂.", "From 0.3 eV, the lowest energy that is looked at, to 0.93 eV, ε₁ is negative for one polarisation and positive for another, and that is the widest of several such stretches. But to count as hyperbolic it has to be larger in size than ε₂ in both, and no such range is 0.05 eV wide. Within that stretch it comes nearest at 0.39 eV, where ε is −59 + 83i across c and 22 + 34i along c."]}, "run_times": {"this_property": ["r²SCAN single point with independent-particle optics (11 atoms, 7×7×7 k-mesh, 159 bands, k·p interpolation between the k-points): 1.7 min on 4 vCPUs (AMD EPYC)."]}}